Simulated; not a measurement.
{"material": "amorphous La₃₀Zr₂₉Al₂₄Hf₁₇ oxide", "family": "optical oxide films and glasses", "design": {"base": "Al", "second": "Hf", "second_percent": 17, "third": "Zr", "third_percent": 29, "fourth": "La", "fourth_percent": 30}, "nominal_atomic_percent": {"Al": 8.79, "Hf": 6.23, "La": 10.99, "O": 63.37, "Zr": 10.62}, "method": "One cell of this glass, which learned potentials quenched from the melt and DFT then relaxed. One cell's values scatter about the glass's. Springs kept the hot anions from pairing. So fast a quench leaves more disorder than a real glass has, and the composition may really crystallise or unmix. VASP then calculated the cells in r²SCAN+rVV10 at one k-point, without spin. A cell counts as relaxed if no force is over 0.15 eV/Å. A learned potential proposes how the ions follow a strain or a field, and directions in which it slides are pinned. That can leave one cell's modulus a fifth too high. The moduli are Voigt's averages, an upper bound. Neighbours are counted within 1.32 times the cation's usual distance to its three nearest anions, and their means are over the cations. The mean bond length averages each kind of bond's median. The formation energy is from the elements' crystals and molecules, whose runs had their own cutoff and k-meshes, with no correction. The electrons' responses are plain r²SCAN's. The spectrum is of independent electrons on a finer mesh, with the empty bands raised by HSE06's shift. Tauc's line is fitted where α is 30,000 to 200,000 per cm, and no gap is given where it ends well below the cells' lowest transitions. The index is at 633 nm, from ε∞ in a finite field, with that spectrum's dispersion.", "check_against_measurements": {"summary": "Against measurements on dense films and bulk glasses of oxides and oxynitrides, this method's mean error, and its root-mean-square error in a change, were: density 1% low and 5% (45 cases); Young's modulus 18% low and 21% (29 cases); index 1% high and 3% (34 cases); dielectric constant κ 3% low and 37% (76 cases); Tauc gap 13% low and 23% (31 cases, and 1 with no value). Over amorphous materials of all sorts, they were 1% high and 2% for 50 bond lengths, and 1% high and 13% for 53 coordination numbers. No formation energy or thermal conductivity was compared.", "properties": {"density": {"bar": "met", "least_change_taken_as_resolved": "12%"}, "Young's modulus": {"bar": "missed, with an error in a change of 21% (23% among films), against a bar of 11% and 64% for predicting no change", "least_change_taken_as_resolved": "26%"}, "refractive index": {"bar": "missed, with an error in a change of 4.1% among films, against a bar of 3.5% and 19% for predicting no change", "least_change_taken_as_resolved": "7%"}, "dielectric constant κ": {"bar": "missed, with an error in a change of 37% (45% among films), against a bar of 15% and 90% for predicting no change", "least_change_taken_as_resolved": "57%"}, "Tauc gap": {"bar": "missed, with an error in a change of 23%, against a bar of 9% and 39% for predicting no change", "least_change_taken_as_resolved": "26%"}, "mean bond length": {"bar": "missed, with an error in a change of 2.7% among films, against a bar of 2% and 22% for predicting no change", "least_change_taken_as_resolved": "4%"}, "mean coordination number": {"bar": "missed, with an error in a change of 13% (15% among films), against a bar of 10% and 69% for predicting no change", "least_change_taken_as_resolved": "17%"}}}, "known_limit": "In the comparison with measurements, five of nine films with much La or Zr had a calculated κ of 1.6 to 1.8 times the measured one, though two of LaLuO₃ had a third too little. So a rise in κ that comes from adding either may not be real.", "atoms_in_the_cell": {"Al": 9, "Hf": 6, "La": 11, "O": 62, "Zr": 10}, "density_g_per_cm3": 6.097, "youngs_modulus_gpa": 129.998, "mean_coordination": 6.306, "mean_bond_length_angstrom": 2.231, "formation_energy_ev_per_atom": -3.638, "static_dielectric_constant": 21.452, "refractive_index": 2.031, "tauc_gap_ev": 5.407, "bulk_modulus_gpa": 110.665, "shear_modulus_gpa": 49.838, "electronic_dielectric_constant": 4.009, "hse06_gap_between_levels_at_gamma_ev": 5.34, "failures": [], "structure_from_the_learned_potential": {"cubic_cell_side_angstrom": 10.874, "positions_angstrom": {"Al": [[6.479, 0.389, 8.639], [7.242, 2.666, 2.382], [4.402, 8.015, 5.803], [5.946, 5.572, 2.027], [5.764, 3.049, 10.783], [9.129, 7.351, 5.587], [8.947, 4.162, 0.03], [6.008, 8.762, 9.73], [7.139, 9.754, 5.822]], "Hf": [[3.059, 9.992, 8.193], [0.757, 2.067, 9.37], [2.814, 4.029, 0.117], [4.123, 2.996, 2.914], [7.837, 1.669, 4.914], [10.176, 6.673, 8.736]], "La": [[3.232, 5.9, 7.935], [6.007, 8.523, 3.062], [4.566, 0.238, 0.358], [6.225, 4.828, 5.632], [9.554, 9.859, 3.64], [0.852, 9.573, 0.194], [9.525, 10.478, 7.93], [2.514, 6.076, 3.492], [0.322, 2.426, 2.47], [0.125, 4.0, 5.931], [8.518, 0.523, 0.442]], "O": [[2.221, 2.759, 6.415], [1.153, 2.886, 0.306], [5.348, 1.782, 9.244], [4.126, 2.546, 0.772], [5.09, 6.623, 6.531], [7.235, 10.053, 7.517], [9.39, 5.773, 10.427], [0.299, 10.592, 2.282], [7.267, 4.999, 7.878], [4.407, 6.368, 1.817], [7.99, 1.399, 8.679], [6.907, 10.658, 4.269], [2.493, 0.891, 9.075], [2.466, 4.035, 2.192], [10.614, 0.434, 10.021], [8.939, 0.051, 5.683], [3.083, 8.372, 6.916], [2.301, 8.307, 1.83], [8.931, 5.67, 5.291], [10.074, 4.828, 7.918], [2.454, 5.969, 10.578], [1.049, 10.004, 7.369], [2.514, 0.204, 1.238], [9.786, 3.029, 9.86], [7.698, 3.543, 3.952], [10.571, 7.978, 4.75], [8.237, 9.257, 1.633], [5.933, 3.868, 1.805], [9.421, 6.796, 2.188], [6.94, 6.209, 0.709], [9.727, 7.885, 7.166], [2.784, 9.025, 9.962], [5.284, 8.778, 0.581], [0.249, 1.807, 4.672], [5.8, 1.925, 3.465], [7.809, 8.321, 5.056], [6.694, 1.754, 0.845], [1.115, 7.112, 8.235], [1.732, 6.227, 5.781], [6.83, 6.131, 3.42], [4.483, 10.271, 2.957], [8.594, 1.352, 2.872], [6.121, 1.639, 6.062], [4.579, 4.063, 7.231], [3.91, 7.798, 4.152], [7.385, 7.625, 9.524], [8.849, 3.707, 1.687], [3.15, 1.444, 3.939], [4.988, 10.013, 8.804], [0.048, 1.692, 7.489], [6.981, 10.292, 10.125], [7.338, 3.863, 10.166], [1.596, 9.954, 4.826], [2.405, 3.527, 8.988], [3.569, 0.535, 6.629], [5.344, 9.468, 5.643], [4.305, 4.529, 4.107], [10.811, 4.478, 3.614], [4.852, 7.19, 9.441], [8.693, 2.923, 6.29], [9.964, 8.32, 10.099], [4.819, 4.516, 10.144]], "Zr": [[8.931, 5.209, 3.301], [8.561, 7.543, 0.549], [4.905, 0.53, 4.8], [6.427, 5.766, 9.543], [1.439, 0.929, 5.974], [2.459, 10.058, 2.956], [1.05, 8.13, 6.281], [3.764, 2.419, 7.788], [8.474, 3.342, 8.212], [3.617, 7.501, 0.323]]}}, "structure_relaxed_by_dft": {"cubic_cell_side_angstrom": 10.893, "positions_angstrom": {"Al": [[6.551, 0.379, 8.657], [7.249, 2.645, 2.43], [4.144, 8.029, 5.801], [5.91, 5.599, 2.115], [5.803, 2.999, 10.832], [9.239, 7.388, 5.544], [8.963, 4.124, 0.053], [6.023, 8.753, 9.733], [6.981, 9.556, 5.853]], "Hf": [[3.07, 10.011, 8.199], [0.798, 2.063, 9.336], [2.865, 3.967, 0.108], [4.16, 2.958, 2.932], [7.878, 1.697, 4.978], [10.118, 6.677, 8.756]], "La": [[3.231, 5.824, 8.0], [6.273, 8.546, 2.932], [4.474, 0.195, 0.296], [6.242, 4.809, 5.648], [9.679, 10.03, 3.646], [0.845, 9.632, 0.209], [9.628, 10.559, 7.767], [2.385, 5.968, 3.54], [0.285, 2.446, 2.413], [0.137, 4.068, 5.943], [8.61, 0.542, 0.38]], "O": [[2.401, 2.79, 6.398], [1.237, 2.772, 0.287], [5.406, 1.752, 9.305], [4.158, 2.472, 0.801], [4.866, 6.538, 6.165], [7.283, 10.147, 7.413], [9.314, 5.748, 10.447], [10.576, 0.053, 1.744], [7.309, 5.059, 7.92], [4.443, 6.589, 2.06], [8.057, 1.398, 8.658], [6.969, 10.7, 4.499], [2.559, 0.876, 9.124], [2.519, 4.018, 2.168], [10.693, 0.363, 9.789], [9.294, 0.321, 5.593], [3.115, 8.233, 7.202], [2.203, 8.188, 1.819], [9.014, 5.702, 5.293], [10.114, 4.795, 8.004], [2.542, 5.922, 10.634], [1.177, 10.006, 7.115], [2.465, 0.022, 1.433], [9.825, 2.973, 9.936], [7.709, 3.578, 3.981], [10.707, 8.012, 4.769], [8.132, 9.228, 1.681], [5.935, 3.886, 1.846], [9.412, 6.817, 2.188], [6.875, 6.278, 0.772], [9.765, 7.883, 7.159], [2.849, 9.088, 10.041], [5.289, 8.802, 0.546], [0.388, 2.143, 4.627], [5.84, 1.888, 3.477], [7.916, 8.359, 5.017], [6.746, 1.75, 0.887], [1.068, 7.056, 8.287], [1.692, 6.022, 5.893], [6.866, 6.159, 3.467], [4.581, 10.133, 3.077], [8.545, 1.382, 2.988], [6.037, 1.784, 6.106], [4.712, 4.098, 7.409], [2.858, 8.179, 4.597], [7.4, 7.603, 9.524], [8.885, 3.694, 1.718], [3.266, 1.446, 4.029], [5.031, 10.012, 8.766], [0.193, 1.775, 7.411], [7.043, 10.258, 10.091], [7.354, 3.843, 10.208], [1.198, 10.457, 4.331], [2.466, 3.504, 8.988], [3.595, 0.449, 6.612], [5.26, 9.314, 5.565], [4.306, 4.517, 4.092], [0.021, 4.657, 3.552], [4.873, 7.159, 9.462], [8.686, 2.998, 6.333], [10.001, 8.276, 10.16], [4.847, 4.488, 10.266]], "Zr": [[8.967, 5.223, 3.306], [8.567, 7.548, 0.544], [4.963, 0.545, 4.856], [6.441, 5.742, 9.613], [1.501, 1.025, 5.828], [2.604, 9.805, 3.087], [1.126, 7.978, 6.341], [3.861, 2.402, 7.754], [8.506, 3.383, 8.249], [3.622, 7.506, 0.365]]}}, "run_times": ["melt and quench on the learned potential PET-MAD-S 1.6 (with VASP's single points, to correct its pressure), 6 runs (98 to 104 atoms): 3,465 to 9,200 s each on 4 vCPUs (AMD EPYC, Intel Xeon).", "r²SCAN+rVV10 relaxation in VASP, 6 runs (98 to 104 atoms): 365 to 1,263 s each on 16 vCPUs (AMD EPYC, Intel Xeon).", "r²SCAN response to a field in VASP, 4 runs (98 to 104 atoms): 1,798 to 3,236 s each on 16 vCPUs (AMD EPYC, Intel Xeon).", "r²SCAN+rVV10 force constants in VASP, 4 runs (98 to 104 atoms): 718 to 1,515 s each on 16 vCPUs (AMD EPYC, Intel Xeon).", "r²SCAN+rVV10 elastic constants in VASP, 5 runs (98 to 104 atoms): 1,269 to 2,293 s each on 16 vCPUs (AMD EPYC, Intel Xeon).", "HSE06 levels in VASP, 4 runs (98 to 104 atoms): 253 to 560 s each on 16 vCPUs (AMD EPYC, Intel Xeon).", "r²SCAN optical spectrum in VASP, 4 runs (98 to 104 atoms): 790 to 1,367 s each on 16 vCPUs (AMD EPYC, Intel Xeon).", "r²SCAN+rVV10 elastic constants in VASP, with no result: 1,083 s on 16 vCPUs (Intel Xeon)."]}